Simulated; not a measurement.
{"formula": "Mg2CdZnS4", "space_group": "I-42m", "property": "point defect", "of": {"defect": "Ce on Cd's site"}, "method": {"name": "HSE06 supercell at one k-point, with the atoms held where r²SCAN left them after a search in PBEsol, and corrected for its size", "program": "VASP 6.6.1, with our DFT code for the band gap and the permittivities, and pydefect 0.10.1 for the correction", "known_error": "Levels of a 4f shell weren't checked against measurement, but in r²SCAN Eu's lay 1.1 and 2.9 eV nearer the valence band, in two crystals, than an empirical model of spectra puts them."}, "notes": ["Charges from +2 to 0 were calculated, in a supercell of 48 atoms whose images lie 10.6 Å apart. There, at one mean-value k-point, away from Γ, VASP relaxed ten defect structures with PBEsol, and then, with r²SCAN, the best at each charge that the defect held. A relaxation stops, often at its first step in the second functional, once it is predicted to gain under 4 meV more in the first or 8 meV in the second, and that gain is counted. One that runs out of steps may have up to 50 meV left. The size correction (after Kumagai and Oba) uses a static permittivity of 7.4 to 7.5 by axis.", "Only the nearest neighbours are listed, so longer bonds may be left out.", "The remaining notes are on the crystal's structure and ground state.", "The gap in r²SCAN is typically 20 to 30% too narrow, by our tests."], "caution": "Some of these results are doubtful; see the notes after them.", "values": {"host_band_gap_eV": 3.46, "stable_charges": [1, 0], "further_charges_may_be_stable": true, "transition_levels": [{"charges": "+1/0", "above_valence_band_eV": null, "below_conduction_band_eV": null}]}, "structure": {"cell": {"a": 5.669, "c": 11.184}, "sites": [["Mg", "4d", 0, 0.5, 0.25], ["Cd", "2a", 0, 0, 0], ["Zn", "2b", 0, 0, 0.5], ["S", "8i", 0.2348, 0.2348, 0.3748]], "relaxed_in": "r²SCAN", "starting_structure": "a calculated one from the Alexandria database"}, "ground_state": {"method": "r²SCAN", "program": "our DFT code", "energy_above_hull_meV_per_atom": 22, "magnetic_order": "none"}, "notes_on_the_results": {"notes": ["VASP then ran HSE06 on three of the defect's structures and on the perfect cell, with the atoms held. Those are the states that were stable in r²SCAN or might become so, with any other spin that lay lowest in PBEsol but that neither of the two could hold, and the hybrid hasn't tested any other charge. The valence-band top is the perfect cell's highest level, moved by r²SCAN's step from its k-point to the true top, and the gap of 3.5 eV is HSE06's by our DFT code.", "As the Fermi level rises through the gap, the defect's charge goes from +1 to 0. (+1/0) isn't settled: at a charge of 0, a further electron may well be held like the one before it, but this method can't show by how much. It isn't known whether the defect can turn negative.", "Counting from the valence-band top, the study from r²SCAN's energies, in the same gap, has (+2/+1) at 0.19 eV; (+1/0) at 3.33 eV.", "At a charge of +1, with one unpaired electron and 97% of the atoms' spin on one Ce, it has 4 S at 2.70 to 2.74 Å, where Cd had 4 S at 2.55 Å.", "At a charge of +2 at least one starting structure didn't settle, or rearranged the whole cell, and is left out. Where Ce has a partly filled d or f shell, its levels are less sure, since its structures and spins come from semilocal functionals, and a hybrid too can misplace such a shell. Spin–orbit coupling is left out, though it is strong in the f shell of Ce.", "These further numbers aren't settled. By HSE06's own states, at +2, +1 and 0, (+1/0) lies 0.21 eV inside the conduction band.", "HSE06 often makes so wide a gap too narrow, by a few tenths of an eV or, in the widest, by over 2 eV, so levels may lie further from one edge or both than is given, and one just inside the true gap may be missed."]}, "run_times": {"this_property": ["Our DFT code, r²SCAN single point (8 atoms, 75 k-points): 8 s on 4 vCPUs (AMD EPYC).", "Our DFT code, HSE06 single point (8 atoms, 75 k-points): 28 s on 16 vCPUs (AMD EPYC).", "Our DFT code, r²SCAN single point with band energies (8 atoms, 5×5×5 k-mesh, bands at 4 k-points): 10 s on 4 vCPUs (AMD EPYC).", "Our DFT code, r²SCAN DFPT Γ-point phonons, permittivity and Born charges with their ground state (8 atoms, 75 k-points, further k-points of its own for the field's response): 15 s on 16 vCPUs (AMD EPYC).", "pydefect, finite-size charge corrections, 8 runs: 2 to 3 s each on 4 vCPUs, summing to 22 s.", "Its runs, timed or not, include those on the perfect crystal, and the semilocal search for the defect's structures."]}}